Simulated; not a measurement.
{"formula": "Rb3KBr4", "space_group": "Pm-3m", "property": "orbital make-up of the electronic states", "method": {"name": "r²SCAN+rVV10, with Löwdin's projections of the states", "program": "our DFT code", "known_error": "In our tests on 61 crystals, our DFT code and VASP agreed within 0.05 eV on a centre and 1 point on a share nine times in ten, but another choice of orbitals often changes a share by 10 to 60% of itself, and typically moves a centre by 0.1 eV, or by 0.3 for an early metal's d and 0.7 for a metal's p."}, "notes": ["Our DFT code projects the states on free atoms' orbitals, made orthogonal by Löwdin's method, and our own script averages over energy, so counts and shares are approximate.", "A shell's centre is the mean energy of the middle 80% of its filled states, over all its element's atoms, and its marks are the means around their 10% and 90% points. Its count includes its share of the bonds, so a formally empty shell has one too.", "Energies are from the valence-band top, and states are counted down to −17 eV. A shell may have gaps between its marks, so its centre is a mean and needn't be a level. Weight in a distant band can pull a mark far out, and the centre too.", "The shares of the highest filled and the lowest empty state are means over any states that are degenerate with them. Those within 0.3 eV can differ, since a flatter band nearby can outweigh that state.", "These states are calculated without spin–orbit coupling, which would split Br 4p and Rb 4p.", "The remaining notes are on the crystal's structure and ground state.", "The gap of a halide in r²SCAN+rVV10 is typically 25 to 35% too narrow, by our tests."], "caution": "Some of these results are doubtful; see the notes after them.", "values": {"filled_shells": {"Rb 4p": {"electrons_per_atom": 6.0, "centre_eV": -8.62, "lower_mark_eV": -8.7, "upper_mark_eV": -8.6}, "K 3p": {"electrons_per_atom": 6.0, "centre_eV": -11.71, "lower_mark_eV": -11.9, "upper_mark_eV": -11.7}, "Br 4p": {"electrons_per_atom": 5.8, "centre_eV": -0.41, "lower_mark_eV": -0.8, "upper_mark_eV": -0.2}}, "shares_within_0.3_eV_of_the_valence_band_top_percent": {"Br 4p": 98, "the rest": 2}, "shares_within_0.3_eV_of_the_conduction_band_bottom_percent": {"Br 4p": 2, "the rest": 98}, "shares_of_the_highest_filled_state_percent": {"Br 4p": 99, "the rest": 1}, "shares_of_the_lowest_empty_state_percent": {"the rest": 100}}, "structure": {"cell": {"a": 6.781}, "sites": [["Rb", "3c", 0, 0.5, 0.5], ["K", "1a", 0, 0, 0], ["Br", "1b", 0.5, 0.5, 0.5], ["Br", "3d", 0.5, 0, 0]], "relaxed_in": "r²SCAN+rVV10", "starting_structure": "a calculated one from the Open Quantum Materials Database"}, "ground_state": {"method": "r²SCAN+rVV10", "program": "our DFT code", "energy_above_hull_meV_per_atom": 9, "magnetic_order": "none"}, "notes_on_the_results": {"notes": ["The highest energy at which Rb 4p holds most of the states is −8.49 eV, and the next band begins 7.35 eV above that. The highest energy at which K 3p holds most of the states is −11.64 eV, and the next band begins 2.85 eV above that.", "The rest of the states lies in shells that aren't named, such as most elements' outer s, or in no orbital, as between the atoms. At the conduction-band bottom it is so large that the named shells are a poor description. Most metals' empty p shells aren't projected on, so their neighbours' counts and shares take in part of that weight.", "The remaining notes are on the crystal's structure and ground state.", "The crystal's relaxation began in space group Pm with 8 atoms in the primitive cell, and ended within 0.03 Å of the higher symmetry of space group Pm-3m."]}, "run_times": {"this_property": ["Our DFT code, r²SCAN+rVV10 single point with density of states (8 atoms, 4×4×4 k-mesh, 8×8×8 k-mesh for the density of states): 19 s on 16 vCPUs (AMD EPYC)."]}}